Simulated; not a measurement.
{"formula": "Ca6FeN5", "space_group": "P6_3/mcm", "property": "infrared spectrum", "method": {"name": "r²SCAN, from the harmonic vibrations at Γ and the Born charges, with those charges from Berry phases, and with the electronic permittivity in HSE06", "program": "dft", "known_error": "In our tests of r²SCAN on 200 measured infrared and Raman lines of 41 crystals, half of the frequencies were within 1.6% and nine in ten within 7%, soft ones worst, but no intensity was compared with a measurement; none of those tests was on a magnet."}, "notes": ["In our tests HSE06's electronic permittivity was 5% below the measured one in MnO, and 7 to 25% below PBEsol+U's in four oxides.", "Only a few kinds of bond are examined in naming a mode's motion, so it may also stretch others.", "The magnetic order has less symmetry than the atoms, and the modes are averaged over its domains, so any splitting that it causes is left out.", "The lines are at their harmonic, transverse frequencies. Stability away from Γ wasn't calculated. Intensities are areas, averaged over directions and for a mole of the formula as it's written. A relative one has the largest as 100, and is null where symmetry forbids the line. Brackets give the direction of the field that is absorbed. Only the main shares of the kinetic energy are given.", "The remaining notes are on the crystal's structure and ground state.", "r²SCAN can choose the wrong magnetic order, or give one to a crystal that really has none."], "caution": "Some of these results are doubtful; see the notes after them.", "values": {"infrared_active_lines": 10, "strongest_line_cm-1": 690, "its_intensity_km_per_mol": 2814, "total_intensity_km_per_mol": 10349, "highest_polar_longitudinal_frequency_cm-1": 748, "lines": [{"frequency_cm-1": 71, "symmetry": "E2u", "relative_intensity": null, "raman_active": false, "kinetic_energy": "Ca 88%"}, {"frequency_cm-1": 96, "symmetry": "E2g", "relative_intensity": null, "raman_active": true, "kinetic_energy": "Ca 56%, Fe 27%, N 17%"}, {"frequency_cm-1": 123, "symmetry": "E1g", "relative_intensity": null, "raman_active": true, "kinetic_energy": "Ca 93%"}, {"frequency_cm-1": 123, "symmetry": "A2u (∥ c)", "relative_intensity": 0, "raman_active": false, "kinetic_energy": "Ca 74%, Fe 26%"}, {"frequency_cm-1": 150, "symmetry": "B2g", "relative_intensity": null, "raman_active": false, "kinetic_energy": "Ca 59%, Fe 41%"}, {"frequency_cm-1": 152, "symmetry": "E2u", "relative_intensity": null, "raman_active": false, "kinetic_energy": "Ca 97%"}, {"frequency_cm-1": 165, "symmetry": "B2g", "relative_intensity": null, "raman_active": false, "kinetic_energy": "Ca 59%, Fe 32%"}, {"frequency_cm-1": 172, "symmetry": "B1u", "relative_intensity": null, "raman_active": false, "kinetic_energy": "Ca 100%"}, {"frequency_cm-1": 179, "symmetry": "E1u (⊥ c)", "relative_intensity": 19, "raman_active": false, "kinetic_energy": "Ca 44%, Fe 38%, N 18%"}, {"frequency_cm-1": 187, "symmetry": "E1g", "relative_intensity": null, "raman_active": true, "kinetic_energy": "Ca 98%"}, {"frequency_cm-1": 188, "symmetry": "A1g", "relative_intensity": null, "raman_active": true, "kinetic_energy": "Ca 100%"}, {"frequency_cm-1": 191, "symmetry": "E2g", "relative_intensity": null, "raman_active": true, "kinetic_energy": "Ca 63%, Fe 23%"}, {"frequency_cm-1": 211, "symmetry": "B1u", "relative_intensity": null, "raman_active": false, "kinetic_energy": "Ca 85%"}, {"frequency_cm-1": 212, "symmetry": "E1u (⊥ c)", "relative_intensity": 16, "raman_active": false, "kinetic_energy": "Ca 77%, N 22%"}, {"frequency_cm-1": 218, "symmetry": "A2u (∥ c)", "relative_intensity": 18, "raman_active": false, "kinetic_energy": "Fe 51%, Ca 44%"}, {"frequency_cm-1": 221, "symmetry": "A2g", "relative_intensity": null, "raman_active": false, "kinetic_energy": "N 64%, Ca 36%", "motion": "turns FeN₃ groups"}, {"frequency_cm-1": 229, "symmetry": "E2g", "relative_intensity": null, "raman_active": true, "kinetic_energy": "Ca 83%"}, {"frequency_cm-1": 233, "symmetry": "E1g", "relative_intensity": null, "raman_active": true, "kinetic_energy": "N 59%, Ca 41%", "motion": "turns FeN₃ groups"}, {"frequency_cm-1": 236, "symmetry": "B2u", "relative_intensity": null, "raman_active": false, "kinetic_energy": "N 79%, Ca 21%", "motion": "turns FeN₃ groups"}, {"frequency_cm-1": 239, "symmetry": "E2u", "relative_intensity": null, "raman_active": false, "kinetic_energy": "Ca 66%, N 34%"}, {"frequency_cm-1": 254, "symmetry": "E2g", "relative_intensity": null, "raman_active": true, "kinetic_energy": "N 49%, Ca 47%"}, {"frequency_cm-1": 256, "symmetry": "E1u (⊥ c)", "relative_intensity": 31, "raman_active": false, "kinetic_energy": "Ca 75%, N 24%"}, {"frequency_cm-1": 256, "symmetry": "E2u", "relative_intensity": null, "raman_active": false, "kinetic_energy": "N 60%, Ca 40%", "motion": "turns FeN₃ groups"}, {"frequency_cm-1": 262, "symmetry": "B1g", "relative_intensity": null, "raman_active": false, "kinetic_energy": "Ca 93%"}, {"frequency_cm-1": 268, "symmetry": "E1g", "relative_intensity": null, "raman_active": true, "kinetic_energy": "Ca 68%, N 32%"}, {"frequency_cm-1": 281, "symmetry": "A2u (∥ c)", "relative_intensity": 40, "raman_active": false, "kinetic_energy": "N 79%", "motion": "bends FeN₃ groups"}, {"frequency_cm-1": 283, "symmetry": "B2g", "relative_intensity": null, "raman_active": false, "kinetic_energy": "Ca 45%, N 28%, Fe 27%"}, {"frequency_cm-1": 305, "symmetry": "A1u", "relative_intensity": null, "raman_active": false, "kinetic_energy": "Ca 100%"}, {"frequency_cm-1": 307, "symmetry": "A2g", "relative_intensity": null, "raman_active": false, "kinetic_energy": "Ca 58%, N 42%"}, {"frequency_cm-1": 314, "symmetry": "E1u (⊥ c)", "relative_intensity": 24, "raman_active": false, "kinetic_energy": "N 57%, Ca 26%, Fe 17%", "motion": "bends FeN₃ groups"}, {"frequency_cm-1": 318, "symmetry": "E2g", "relative_intensity": null, "raman_active": true, "kinetic_energy": "Ca 47%, N 39%"}, {"frequency_cm-1": 336, "symmetry": "B2u", "relative_intensity": null, "raman_active": false, "kinetic_energy": "Ca 79%, N 21%"}, {"frequency_cm-1": 338, "symmetry": "A1g", "relative_intensity": null, "raman_active": true, "kinetic_energy": "Ca 100%"}, {"frequency_cm-1": 366, "symmetry": "E2u", "relative_intensity": null, "raman_active": false, "kinetic_energy": "N 90%"}, {"frequency_cm-1": 369, "symmetry": "B1g", "relative_intensity": null, "raman_active": false, "kinetic_energy": "N 93%"}, {"frequency_cm-1": 370, "symmetry": "A2g", "relative_intensity": null, "raman_active": false, "kinetic_energy": "N 94%"}, {"frequency_cm-1": 375, "symmetry": "E1u (⊥ c)", "relative_intensity": 81, "raman_active": false, "kinetic_energy": "N 85%"}, {"frequency_cm-1": 377, "symmetry": "B2g", "relative_intensity": null, "raman_active": false, "kinetic_energy": "N 62%, Ca 37%"}, {"frequency_cm-1": 435, "symmetry": "E1g", "relative_intensity": null, "raman_active": true, "kinetic_energy": "N 99%"}, {"frequency_cm-1": 444, "symmetry": "E2g", "relative_intensity": null, "raman_active": true, "kinetic_energy": "N 94%"}, {"frequency_cm-1": 478, "symmetry": "A2u (∥ c)", "relative_intensity": 36, "raman_active": false, "kinetic_energy": "N 97%"}, {"frequency_cm-1": 553, "symmetry": "B1u", "relative_intensity": null, "raman_active": false, "kinetic_energy": "N 85%"}, {"frequency_cm-1": 690, "symmetry": "E1u (⊥ c)", "relative_intensity": 100, "raman_active": false, "kinetic_energy": "N 74%, Fe 25%", "motion": "stretches Fe–N antisymmetrically"}, {"frequency_cm-1": 691, "symmetry": "E2g", "relative_intensity": null, "raman_active": true, "kinetic_energy": "N 75%, Fe 25%", "motion": "stretches Fe–N antisymmetrically"}, {"frequency_cm-1": 706, "symmetry": "B1u", "relative_intensity": null, "raman_active": false, "kinetic_energy": "N 100%", "motion": "stretches Fe–N symmetrically"}, {"frequency_cm-1": 707, "symmetry": "A1g", "relative_intensity": null, "raman_active": true, "kinetic_energy": "N 100%", "motion": "stretches Fe–N symmetrically"}]}, "structure": {"cell": {"a": 6.211, "c": 12.182}, "sites": [["Ca", "12k", 0.3994, 0, 0.1207], ["Fe", "2a", 0, 0, 0.25], ["N", "4d", "1/3", "2/3", 0], ["N", "6g", 0.7122, 0, 0.25]], "relaxed_in": "r²SCAN", "starting_structure": "a calculated one from the Materials Project"}, "ground_state": {"method": "r²SCAN", "program": "dft", "energy_above_hull_meV_per_atom": 0, "magnetic_order": "antiferromagnetic"}, "notes_on_the_results": {"notes": ["By symmetry, the optical modes are 3A1g + 5E1g + 7E2g, seen in Raman spectra alone; 4A2u + 6E1u, seen in infrared spectra alone; and A1u + 3A2g + 2B1g + 4B1u + 4B2g + 2B2u + 5E2u, seen in neither.", "The second strongest line, at 375 cm⁻¹, is 81% as strong as the strongest, so a small error could make them change places.", "The Born charges, as means over directions and each element's atoms, are 2.15 for Ca, 0.47 for Fe and −2.67 for N. A line's dipole needn't follow from the mean Born charges, since their principal values run from −2.19 to 1.79 for Fe and from −3.74 to −1.51 for N.", "The remaining notes are on the crystal's structure and ground state.", "A distortion to a lower symmetry shifts atoms by up to 0.10 Å, which is averaged out in the structure that is given.", "Without a U, the gap in r²SCAN of a compound with moments on an open d shell can be several times too narrow."]}, "run_times": {"this_property": ["r²SCAN finite-difference Γ-point phonons with their ground state (48 atoms, 54 k-points, spin-polarised): 8.9 h on 16 vCPUs (AMD EPYC).", "r²SCAN single point with Berry-phase polarisation, 73 runs (48 atoms, 72 k-points, spin-polarised): 11 to 21 min each on 16 vCPUs (AMD EPYC), summing to 19 h.", "HSE06 single point (48 atoms, 12 k-points, spin-polarised): 5.9 min on 16 vCPUs (AMD EPYC).", "HSE06 DFPT permittivity and Born charges with their ground state (48 atoms, 12 k-points, further k-points of its own for the field's response, spin-polarised): 34 min on 32 vCPUs (AMD EPYC).", "Together these used 462 vCPU-hours."]}}